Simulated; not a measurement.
{"formula": "LiSrFeF6", "space_group": "P2_1/c", "property": "relaxed structure and formation energy", "method": {"name": "r²SCAN+U (U = 2.5 eV on Fe)", "program": "dft", "known_error": "On oxides and halides with a U in our tests, it missed measured formation enthalpies by 0.03 eV per atom and volumes by 1% on average. Its competing phases and elements may have used one too. Put on one zero, their energies agreed within 0.13 meV per atom in nine of ten, but about one magnetic run in fifty ended in another state."}, "notes": ["DFT took every step of the relaxation. No distortion of lower symmetry was looked for, except any that an order of spins or orbitals brings, so the crystal may be unstable against one.", "The hull is built from a list of measured and predicted phases of these elements, in the same method. Most of those were relaxed by a learned potential and then loosely by DFT, which in a few left the potential's cell as it was.", "The energies of the metals with a U, and of O₂, F₂ and Cl₂, each have a shift that is fitted to measured formation enthalpies.", "In our tests on fluorides of Cr and Co, the method favoured the metal's higher valence by about 0.2 eV per metal atom, which bears on the energy above the hull.", "A label such as F1 counts that element's sites, in the structure's order.", "The formation energy is relative to bcc Li, fcc Sr (ferromagnetic in r²SCAN, unlike the real metal; the moments lower that metal by about 8 meV per Sr atom), Fe's fitted energy and F₂'s fitted energy.", "Our list of phases has no other structure of this formula, so none was compared.", "In our tests on five chlorides and bromides, the gap in r²SCAN with a U was up to 1.5 eV too narrow. We have tested no fluoride, whose gap may be several eV too narrow.", "r²SCAN+U can choose the wrong magnetic order, or give one to a crystal that really has none."], "caution": "Some of these results are doubtful; see the notes after them.", "structure": {"cell": {"a": 5.306, "b": 8.696, "c": 10.228, "beta": 92.68}, "sites": [["Li", "4e", 0.2039, 0.0814, 0.2598], ["Sr", "4e", 0.2504, 0.7005, 0.5029], ["Fe", "4e", 0.2932, 0.0828, 0.7399], ["F", "4e", 0.0247, 0.0406, 0.8632], ["F", "4e", 0.11, 0.2331, 0.6393], ["F", "4e", 0.1293, 0.5861, 0.148], ["F", "4e", 0.3834, 0.2421, 0.3519], ["F", "4e", 0.4053, 0.5939, 0.8566], ["F", "4e", 0.5125, 0.5371, 0.363]], "relaxed_in": "r²SCAN+U (U = 2.5 eV on Fe)", "before_relaxation": {"source": "a calculated one from the Materials Project", "space_group": "P2_1/c", "cell": {"a": 5.373, "b": 8.923, "c": 10.385, "beta": 92.17}, "sites": [["Li", "4e", 0.213, 0.0788, 0.26], ["Sr", "4e", 0.2539, 0.7084, 0.5034], ["Fe", "4e", 0.2833, 0.0847, 0.7406], ["F", "4e", 0.0079, 0.0483, 0.8597], ["F", "4e", 0.107, 0.2349, 0.639], ["F", "4e", 0.1255, 0.5811, 0.1462], ["F", "4e", 0.383, 0.2444, 0.3511], ["F", "4e", 0.4155, 0.593, 0.8576], ["F", "4e", 0.4936, 0.5385, 0.3612]]}}, "values": {"formation_energy_eV_per_atom": -3.314, "energy_above_hull_meV_per_atom": 0, "band_gap_eV": 4.03, "gap_is_direct": true, "least_direct_gap_eV": 4.03, "density_g_per_cm3": 3.73, "volume_Å3_per_atom": 13.1, "magnetic_order": "antiferromagnetic", "kind_of_order_is_decided_in_this_method": false, "net_moment_μB_per_formula_unit": 0.0, "dimensions_of_bonding": 3, "is_polar": false, "nearest_neighbours_Å": {"Fe–F": 1.9, "Li–F": 1.91, "Sr–F": 2.42}, "neighbours": {"Li": "6 F at 1.91 to 2.08 Å [LiF₆ octahedron, angles 77 to 103°]", "Sr": "8 F at 2.42 to 2.78 Å", "Fe": "6 F at 1.90 to 1.98 Å [FeF₆ octahedron, angles 81 to 99°]", "F1": "1 Fe at 1.98 Å, 1 Li at 2.01 Å and 2 Sr at 2.47 and 2.78 Å", "F2, F3, F4 and F5": "1 Fe at 1.90 to 1.95 Å, 1 Li at 1.91 to 2.08 Å and 1 Sr at 2.42 to 2.50 Å", "F6": "1 Fe at 1.97 Å, 1 Li at 2.04 Å and 2 Sr at 2.49 and 2.75 Å"}, "shortest_distances_of_other_pairs_Å": {"Li–Fe": 2.97, "Li–Sr": 3.61, "Sr–Fe": 3.64}, "lowest_mixture_of_other_formulas": [{"formula": "SrFeF5", "space_group": "P2_1/c", "share_of_atoms": 0.778, "formation_energy_eV_per_atom": -3.349, "structure_is_from": "the Materials Project"}, {"formula": "LiF", "space_group": "Fm-3m", "share_of_atoms": 0.222, "formation_energy_eV_per_atom": -3.182, "structure_is_from": "the Materials Project"}], "energy_above_that_mixture_meV_per_atom": -3}, "notes_on_the_results": {"notes": ["The lowest orders that were compared lie within 1 meV per magnetic atom of each other, so in this method the crystal would order only below about 10 K, if at all, unless other pairs of spins couple more strongly.", "Through its 6 F, Li shares edges with 2 Sr and 3 Fe, and corners with 4 Sr. Through its 8 F, Sr shares edges with 2 Li, 2 Sr and 2 Fe, and corners with 4 Li and 4 Fe. Through its 6 F, Fe shares edges with 3 Li and 2 Sr, and corners with 4 Sr.", "Started from a learned potential's guess instead, DFT ends with 28 of the 36 atoms over 0.15 Å from the places that are given, by up to 0.51 Å for F, in a cell that is strained by up to 3%. That is 103 meV higher for all 36 atoms together.", "The relaxed crystal is itself among the listed phases, one from the Materials Project, and the Materials Project or the COD lists a sample in its space group.", "The magnetic order is undecided, since the lowest states are too close to rank with confidence.", "Occupations of the d shells' natural orbitals, out of 1 for each spin, with U = 2.5 eV on Fe: Fe, majority 0.99 × 5 and minority 0.21, 0.20, 0.08 × 3.", "The band gap is direct, at the zone-boundary point k = (0.5, 0, −0.5). The conduction bands are as low at the zone-boundary point k = (0.5, 0, 0), to within 0.01 eV. Here k is in the reciprocal axes of the conventional cell."]}, "run_times": {"relaxation_and_ground_state": ["The learned potential PET-OMat, first guess at the structure, which DFT may not use (36 atoms): 12 s on 4 vCPUs (AMD EPYC).", "r²SCAN+U single point, 35 runs (spin-polarised): from 12 s (36 atoms, 24 k-points, light settings) to 97 s (36 atoms, 90 k-points) on 16 vCPUs (AMD EPYC), summing to 14 min.", "r²SCAN+U single point, 2 runs (36 atoms, 24 k-points, light settings): 20 to 22 s each on 4 vCPUs (AMD EPYC).", "r²SCAN+U relaxation, 8 runs (36 atoms, spin-polarised): from 22 s (24 k-points, 3 steps) to 70 s (90 k-points, 2 steps) on 16 vCPUs (AMD EPYC), summing to 6.1 min.", "r²SCAN+U single point with band energies, 2 runs (36 atoms, 90 k-points, spin-polarised): 82 s (bands at 30 k-points) and 2.4 min (bands at 76 k-points) on 16 vCPUs (AMD EPYC).", "Together these used 6.5 vCPU-hours."]}}